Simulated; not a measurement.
{"formula": "CsK2At3", "space_group": "P-3m1", "property": "refractive index and optical absorption", "method": {"name": "r²SCAN with spin–orbit coupling, by independent particles, with the shift that would give HSE06's gap without the coupling, and without excitons, local fields or phonons", "program": "dft", "known_error": "In our tests it missed 15 measured gaps of compounds of Tl, Pb or Bi by 0.4 eV on average, mostly too low, and eight refractive indices were 4% too high."}, "notes": ["Each transition is smeared by 0.1 eV, which limits how well an onset is placed.", "The onsets rest on HSE06's gap, which is too narrow in such halides, and leave out excitons, which lower a real edge and so take back part of that error. In our tests on five, that gap lay from 1.5 eV under the measured edge of absorption to 0.3 above it.", "The remaining notes are on the crystal's structure and ground state.", "Nearly all the compounds of At from which the hull is built are copies of like elements' compounds, so a missing competing phase is likelier than usual.", "Spin–orbit coupling, left out unless a result names it, is strong in At. In our r²SCAN tests it raised four astatides' formation energies by 0.2 eV per At atom, lowered KAtF₄'s by as much, and narrowed the astatides' gaps by up to 0.9 eV.", "The gap in r²SCAN+rVV10 is typically 20 to 30% too narrow, by our tests.", "With spin–orbit coupling a gap in r²SCAN+rVV10 is usually too narrow, so it needn't be nearer the real one than the gap without."], "structure": {"cell": {"a": 5.202, "c": 12.928}, "sites": [["Cs", "1a", 0, 0, 0], ["K", "2d", "1/3", "2/3", 0.3446], ["At", "1b", 0, 0, 0.5], ["At", "2d", "1/3", "2/3", 0.8102]], "relaxed_in": "r²SCAN+rVV10", "starting_structure": "a guess, made by putting other elements into another crystal's structure, with its cell estimated from like compounds, by learned potentials and a fit to DFT's volumes"}, "values": {"refractive_index_at_long_wavelengths": 1.84, "electronic_permittivity": 3.37, "refractive_index_at_589_nm": 1.91, "refractive_index_at_589_nm_by_polarisation": {"across c": 1.91, "along c": 1.92}, "birefringence_at_long_wavelengths": 0.007, "birefringence_at_589_nm": 0.009, "abbe_number": 14, "onset_of_direct_absorption_at_1_per_μm_eV": 3.14, "onset_above_band_gap_eV": 0.02, "onset_of_direct_absorption_at_10_per_μm_eV": 4.4, "direct_absorption_at_589_nm_per_μm": 0, "efficiency_of_an_ideal_solar_cell_0.5_μm_thick_by_direct_absorption_percent": 3.0}, "ground_state": {"method": "r²SCAN+rVV10", "program": "dft", "energy_above_hull_meV_per_atom": 19, "magnetic_order": "none"}, "notes_on_the_results": {"notes": ["Every transition is moved up by 0.31 eV, which without the coupling would make the least direct gap 3.95 eV, as in HSE06. The coupling narrows r²SCAN's least direct gap by 0.83 eV, to 2.81 eV, which the shift makes 3.12 eV. It narrows r²SCAN's band gap by 0.83 eV, and the same change turns the 3.95 eV in HSE06 into 3.12 eV.", "The polarisations' onsets lie close together: their spread, from where one reaches 1 per μm to where all do, is 0.02 eV.", "Up to 10 eV, the mean ε₂, smoothed by 0.1 eV, has peaks of 4.3 at 5.9 eV and 3.7 at 7.7 eV.", "Sunlight (AM1.5G) offers 1.3 mA/cm² above the band gap of 3.12 eV, of which a film 500 nm thick on a mirror, with no reflection at its front, absorbs 1.2. With only the radiative loss of a perfect absorber with that gap, a film's efficiency would be 3.0%.", "Without the coupling, by the same functional and shift, absorption would reach 1 per μm at 3.97 eV, which is 0.02 eV above its band gap of 3.95 eV; the index at 589 nm would be 1.86; the Abbe number would be 20.1; a film's efficiency would be 0.0%."]}, "run_times": {"this_property": ["r²SCAN single point, 2 runs (6 atoms): 6 s (36 k-points) and 15 s (144 k-points) on 4 vCPUs (Intel Xeon).", "r²SCAN single point with band energies, 2 runs (6 atoms, 36 k-points): 7 s (bands at 3 k-points) and 22 s (bands at 51 k-points) on 4 vCPUs (Intel Xeon).", "HSE06 single point with band energies (6 atoms, 36 k-points, bands at 3 k-points): 40 s on 16 vCPUs (Intel Xeon).", "r²SCAN+SOC single point with band energies (6 atoms, 36 k-points, with a search for the band edges over many further k-points): 1.7 min on 16 vCPUs (Intel Xeon).", "r²SCAN+SOC single point with independent-particle optics (6 atoms, 81 k-points, 5,184-point k-mesh for the optics, 100 empty bands): 34 min on 32 vCPUs (Intel Xeon).", "r²SCAN single point with independent-particle optics (6 atoms, 81 k-points, 5,184-point k-mesh for the optics, 50 empty bands): 3.9 min on 16 vCPUs (Intel Xeon).", "r²SCAN single point with independent-particle optics (6 atoms, 81 k-points, 50 empty bands, k·p interpolation between the k-points): 5.5 min on 4 vCPUs (Intel Xeon).", "Together these used 20 vCPU-hours."]}}